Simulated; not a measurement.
{"formula": "Ba8Sn4S15", "space_group": "Pca2_1", "property": "a calculation that gave no result", "of": "relaxed structure and ground state", "method": {"name": "rev-vdW-DF2", "program": "VASP 6.6.1", "in_general": "The crystal is relaxed with density functional theory in VASP, a plane-wave PAW code, using rev-vdW-DF2, a nonlocal van der Waals functional, with spin. DFT starts from a learned potential's guess (PET-MAD or PET-OMat) where that lies near the starting structure, and from the starting structure too where the guess goes far. A few collinear magnetic orders are tried wherever a moment survives, and the relaxation keeps the starting symmetry unless such an order lowers it. All this is at 0 K, for perfectly ordered crystals, without zero-point energy, spin–orbit coupling or a Hubbard U. VASP gives the energies, forces and stresses, and our own optimiser moves the atoms and the cell, with the stress corrected for the finite cutoff."}, "notes": ["Its times may leave out other runs that it had begun."], "structure": {"relaxed_in": null, "starting_structure": "a measured one from the Crystallography Open Database", "before_relaxation": {"space_group": "Pca2_1", "cell": {"a": 28.715, "b": 8.508, "c": 25.367}, "sites": [["Ba", "4a", 0.0126, 0.155, 0], ["Ba", "4a", 0.0182, 0.5545, 0.1428], ["Ba", "4a", 0.0201, 0.0617, 0.3128], ["Ba", "4a", 0.0239, 0.3533, 0.4631], ["Ba", "4a", 0.1069, 0.7438, 0.3759], ["Ba", "4a", 0.1172, 0.7947, 0.7213], ["Ba", "4a", 0.1237, 0.4208, 0.9069], ["Ba", "4a", 0.1281, 0.292, 0.7212], ["Ba", "4a", 0.1313, 0.9082, 0.1941], ["Ba", "4a", 0.1314, 0.9448, 0.5412], ["Ba", "4a", 0.1374, 0.394, 0.2546], ["Ba", "4a", 0.1377, 0.7536, 0.0368], ["Ba", "4a", 0.2237, 0.5648, 0.4554], ["Ba", "4a", 0.225, 0.084, 0.9904], ["Ba", "4a", 0.242, 0.4481, 0.1246], ["Ba", "4a", 0.248, 0.9487, 0.3218], ["Sn", "4a", 0.0038, 0.0591, 0.1528], ["Sn", "4a", 0.0069, 0.5638, 0.306], ["Sn", "4a", 0.1179, 0.3267, 0.0725], ["Sn", "4a", 0.122, 0.9118, 0.8902], ["Sn", "4a", 0.1266, 0.4293, 0.5622], ["Sn", "4a", 0.1437, 0.1656, 0.403], ["Sn", "4a", 0.2374, 0.4333, 0.8101], ["Sn", "4a", 0.2435, 0.9207, 0.6379], ["S", "4a", 0.019, 0.2703, 0.8754], ["S", "4a", 0.0418, 0.0651, 0.7185], ["S", "4a", 0.0433, 0.7652, 0.6038], ["S", "4a", 0.0449, 0.5318, 0.7425], ["S", "4a", 0.049, 0.8962, 0.0959], ["S", "4a", 0.0572, 0.7427, 0.8804], ["S", "4a", 0.0585, 0.493, 0.0175], ["S", "4a", 0.0601, 0.207, 0.201], ["S", "4a", 0.0618, 0.3917, 0.348], ["S", "4a", 0.0639, 0.257, 0.5784], ["S", "4a", 0.0655, 0.0273, 0.4373], ["S", "4a", 0.0646, 0.71, 0.2578], ["S", "4a", 0.1063, 0.6027, 0.4906], ["S", "4a", 0.114, 0.0793, 0.9661], ["S", "4a", 0.1334, 0.5503, 0.1401], ["S", "4a", 0.1372, 0.0476, 0.3097], ["S", "4a", 0.143, 0.0451, 0.8121], ["S", "4a", 0.154, 0.5554, 0.6393], ["S", "4a", 0.1642, 0.5537, 0.7987], ["S", "4a", 0.1698, 0.037, 0.6505], ["S", "4a", 0.1839, 0.4257, 0.015], ["S", "4a", 0.1883, 0.7699, 0.9224], ["S", "4a", 0.1893, 0.9266, 0.4327], ["S", "4a", 0.1919, 0.2851, 0.5299], ["S", "4a", 0.1932, 0.0919, 0.1142], ["S", "4a", 0.199, 0.6047, 0.3312], ["S", "4a", 0.2326, 0.2789, 0.8884], ["S", "4a", 0.235, 0.7611, 0.2101], ["S", "4a", 0.2425, 0.7746, 0.5566], ["S", "4a", 0.2443, 0.267, 0.2382]]}}, "notes_on_the_results": {"notes": ["It was stopped before it finished."]}, "run_times": {"this_calculation": ["The learned potential PET-MAD, first guess at the structure, which DFT may not use (216 atoms): 28 s on 4 vCPUs (Intel Xeon).", "VASP, rev-vdW-DF2 single point (216 atoms, 3 k-points, spin-polarised, light settings): 4.4 h on 32 vCPUs (AMD EPYC).", "The learned potential PET-OMat, finite-difference Hessian to precondition DFT's relaxation (216 atoms): 3.2 min on 4 vCPUs (AMD EPYC).", "VASP, rev-vdW-DF2 relaxation, unfinished (216 atoms, 3 k-points): 10 h on 32 vCPUs (AMD EPYC).", "Together these used 460 vCPU-hours."]}}